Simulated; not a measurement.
{"formula": "K6H5Cl", "space_group": "C2/m", "property": "relaxed structure and formation energy", "method": {"name": "r²SCAN", "program": "dft", "known_error": "On compounds other than oxides and halides in our tests, it missed measured formation enthalpies by 0.06 eV per atom and volumes by 1.6% on average. Its competing phases and elements may have used any of our builds. Put on one zero, their energies agreed within 0.13 meV per atom in nine of ten, but about one magnetic run in fifty ended in another state."}, "notes": ["A learned potential took the relaxation's first steps, and DFT finished it. No distortion of lower symmetry was looked for, except any that an order of spins or orbitals brings, so the crystal may be unstable against one.", "The hull is built from a list of measured and predicted phases of these elements, in the same method. Most of those were relaxed by a learned potential and then loosely by DFT, which in a few left the potential's cell as it was.", "The formation energy leaves out zero-point energy, which matters with so much hydrogen.", "A label such as K1 counts that element's sites, in the structure's order.", "The formation energy is relative to bcc K, H₂ molecules and Cl₂ molecules.", "Our list of phases has no other structure of this formula, so none was compared.", "The gap in r²SCAN is typically 20 to 30% too narrow, by our tests."], "structure": {"cell": {"a": 7.115, "b": 12.331, "c": 7.101, "beta": 109.45}, "sites": [["K", "4i", 0.2382, 0, 0.7647], ["K", "8j", 0.2377, 0.1758, 0.2451], ["H", "2a", 0, 0, 0], ["H", "4g", 0, 0.3333, 0], ["H", "4h", 0, 0.167, 0.5], ["Cl", "2d", 0, 0.5, 0.5]], "relaxed_in": "r²SCAN", "before_relaxation": {"source": "a calculated one from the Alexandria database", "space_group": "C2/m", "cell": {"a": 7.128, "b": 12.364, "c": 7.111, "beta": 109.43}, "sites": [["K", "4i", 0.2378, 0, 0.7661], ["K", "8j", 0.2378, 0.1762, 0.2445], ["H", "2a", 0, 0, 0], ["H", "4g", 0, 0.3328, 0], ["H", "4h", 0, 0.167, 0.5], ["Cl", "2d", 0, 0.5, 0.5]]}}, "values": {"formation_energy_eV_per_atom": -0.604, "energy_above_hull_meV_per_atom": 12, "cohesive_energy_eV_per_atom": 2.11, "band_gap_eV": 4.3, "gap_is_direct": false, "least_direct_gap_eV": 4.32, "density_g_per_cm3": 1.56, "volume_Å3_per_atom": 24.48, "magnetic_order": "none", "dimensions_of_bonding": 3, "is_polar": false, "nearest_neighbours_Å": {"K–H": 2.75, "K–Cl": 3.03}, "neighbours": {"K1": "5 H (1 at 2.75, 2 at 2.90 and 2 at 2.92 Å) and 1 Cl at 3.05 Å [KH₅Cl octahedron, uneven bonds, angles 87 to 93°]", "K2": "5 H at 2.78 to 2.95 Å and 1 Cl at 3.03 Å [KH₅Cl octahedron, uneven bonds, angles 87 to 93°]", "H1": "6 K (2 at 2.75 and 4 at 2.94 Å)", "H2": "6 K (2 at 2.78, 2 at 2.90 and 2 at 2.95 Å)", "H3": "6 K (2 at 2.86, 2 at 2.88 and 2 at 2.92 Å)", "Cl": "6 K (4 at 3.03 and 2 at 3.05 Å)"}, "shortest_distances_of_other_pairs_Å": {"K–K": 3.96}, "lowest_mixture_of_other_formulas": [{"formula": "KH", "space_group": "Fm-3m", "share_of_atoms": 0.833, "formation_energy_eV_per_atom": -0.292, "structure_is_from": "the Materials Project"}, {"formula": "KCl", "space_group": "Fm-3m", "share_of_atoms": 0.167, "formation_energy_eV_per_atom": -2.238, "structure_is_from": "the Materials Project"}], "energy_above_that_mixture_meV_per_atom": 12}, "notes_on_the_results": {"notes": ["The relaxed crystal is itself among the listed phases, one from Alexandria.", "No moments survive from a start with parallel spins.", "The band gap is indirect, from Γ to the zone-boundary point k = (0, 1, 0). The least direct gap lies at the zone-boundary point k = (0, 1, 0). Here k is in the reciprocal axes of the conventional cell."]}, "run_times": {"relaxation_and_ground_state": ["The learned potential PET-MAD, first guess at the structure, which DFT may not use (12 atoms): 14 s on 4 vCPUs (AMD EPYC).", "r²SCAN single point (12 atoms, 36 k-points, spin-polarised): 11 s on 4 vCPUs (Intel Xeon).", "r²SCAN relaxation (12 atoms, 36 k-points, 4 steps): 36 s on 4 vCPUs (Intel Xeon).", "r²SCAN relaxation (12 atoms, 135 k-points, 2 steps): 6 s on 16 vCPUs (Intel Xeon).", "r²SCAN single point with band energies (12 atoms, 36 k-points, bands at 78 k-points): 10 s on 16 vCPUs (Intel Xeon).", "r²SCAN single point with band energies (12 atoms, 36 k-points, bands at 45 k-points): 35 s on 4 vCPUs (Intel Xeon).", "Together these used 11 vCPU-minutes."]}}